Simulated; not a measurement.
{"formula": "InAs", "space_group": "F-43m", "property": "point defect", "of": {"defect": "Cl on As's site"}, "method": {"name": "DD-RSH-CAM supercell at one k-point, with the atoms relaxed from where r²SCAN+rVV10 left them after a search in PBEsol, and corrected for its size, with r²SCAN+rVV10's changes of energy in a larger supercell of 128 atoms", "program": "VASP 6.6.1, with our DFT code for the band gap and the permittivities, and pydefect 0.10.1 for the correction", "known_error": "This sort of defect wasn't checked systematically, but donors' levels deeper than 0.1 eV were 0.4 eV from measured ones on average, and anion vacancies' 0.2 eV; those tests had no larger supercell and no relaxation in the hybrid. This method failed a later check on impurities in Ge, which was that check's only host with a gap under 1 eV. It missed 3 of 7 measured levels, and we allowed at most a fifth. With each missed one put at a band edge, it was off by 30% of the gap on average, and a guess of mid-gap by 38%. That leaves out 23 more, which it hadn't settled or hadn't been run for."}, "notes": ["Those differ slightly, which adds to the error of any difference between the runs, and can by itself fail a check.", "Charges from +2 to −4 were calculated, in a supercell of 54 atoms whose images lie 12.9 Å apart. There, at one mean-value k-point, away from Γ, VASP relaxed 26 defect structures with PBEsol, and then, with r²SCAN+rVV10, the best at each charge that the defect held. A relaxation stops, often at its first step in the second functional, once it is predicted to gain under 4 meV more in the first or 8 meV in the second, and that gain is counted. One that runs out of steps may have up to 50 meV left. The size correction (after Kumagai and Oba) uses a static permittivity of 14.9, from our DFT code's perturbation theory with r²SCAN. That functional gives this crystal a direct gap of only 0.15 eV, so the permittivity is a rough one, from a coarse k-mesh that avoids the points of high symmetry.", "A shallow level's depth isn't the hybrid's own, since the model takes its mass and permittivity from the study in r²SCAN."], "caution": "Some of these results are doubtful; see the notes after them.", "structure": {"cell": {"a": 6.082}, "sites": [["In", "4a", 0, 0, 0], ["As", "4c", 0.25, 0.25, 0.25]], "relaxed_in": "r²SCAN+rVV10", "starting_structure": "a measured one from the Crystallography Open Database"}, "values": {"host_band_gap_eV": 0.47, "stable_charges": [2, 1, 0], "transition_levels": [{"charges": "+2/+1", "above_valence_band_eV": 0.46, "below_conduction_band_eV": 0.01, "kind": "shallow donor"}, {"charges": "+1/0", "above_valence_band_eV": 0.47, "below_conduction_band_eV": 0.0, "kind": "shallow donor"}]}, "ground_state": {"method": "r²SCAN+rVV10", "program": "our DFT code", "energy_above_hull_meV_per_atom": 0, "magnetic_order": "none"}, "notes_on_the_results": {"notes": ["VASP then relaxed the perfect cell and seven of the defect's structures in DD-RSH-CAM, on the same lattice but without dispersion forces. The perfect cell's atoms hardly moved. The valence-band top is the perfect cell's highest level, moved by r²SCAN's step from its k-point to the true top, and the gap of 0.5 eV is DD-RSH-CAM's by our DFT code. DD-RSH-CAM's share of exact exchange falls from 100% at short range to 7% at long range, which is the inverse of the crystal's electronic permittivity, and is half way between at 0.4 Å.", "With r²SCAN+rVV10, VASP also relaxed the states that are stable or nearly so in a larger supercell, of 128 atoms whose images lie 17.2 Å apart, and corrected them likewise. That changed their energies by −0.01 eV at +2. DD-RSH-CAM wasn't run in that cell, and its energies at those charges are given the same changes.", "As the Fermi level rises through the gap, the defect's charge goes from +2 to +1, then 0. (+2/+1) is shallow: no deeper state of its electron was found, and a hydrogen-like model with a calculated band mass of 0.046 free-electron masses binds it by roughly 0.011 eV. (+1/0) is shallow: no deeper state of its electron was found, and a hydrogen-like model with a calculated band mass of 0.046 free-electron masses binds it by under 0.01 eV. No negative state was found to be stable in the gap.", "Counting from the valence-band top, the study from r²SCAN+rVV10's energies, in HSE06's gap of 0.4 eV, has (+2/+1) shallow, about 0.011 eV from the conduction-band bottom by a hydrogen-like model; (+1/0) shallow, under 0.01 eV from the conduction-band bottom by a hydrogen-like model.", "At a charge of +2, it has 4 In at 2.80 to 3.05 Å, where As had 4 In at 2.63 Å.", "The defect's own relaxation in DD-RSH-CAM gained 0.01 eV at +2, 0.01 eV at +1, 0.01 eV at 0, 0.01 eV at −1, 0.01 eV at −2, 0.01 eV at −3 and 0.02 eV at −4.", "At a charge of −4 at least one starting structure didn't settle, or rearranged the whole cell, and is left out.", "With so narrow a gap in r²SCAN the bands are far from parabolic, so the band mass is rough, and so is a shallow level's depth. Only the nearest neighbours are listed, so longer bonds may be left out.", "The functionals r²SCAN+rVV10, HSE06 and DD-RSH-CAM agree that this defect can turn positive (a donor level), and that it is stable at a charge of +2, +1 and 0. A level counts here however deep it is, and needn't dope the crystal. Of the levels that can be compared, (+2/+1) differs most: r²SCAN+rVV10, HSE06 and DD-RSH-CAM make it shallow by the same hydrogen-like model, and differ by 3% of the gap. These results aren't independent: each hybrid starts from r²SCAN+rVV10's structures and spins and tries no other charge, and r²SCAN+rVV10 takes HSE06's band edges.", "The remaining notes are on the crystal's structure and ground state.", "In r²SCAN+rVV10, a gap as narrow as this crystal's is often half the real one, or less."]}, "run_times": {"this_property": ["Our DFT code, r²SCAN DFPT permittivity and Born charges with their ground state (2 atoms, 9×9×9 k-mesh, 14×14×14 k-mesh for the density and further k-points of its own for the field's response): 18 s on 4 vCPUs (Intel Xeon).", "Our DFT code, RPA@r²SCAN dielectric matrix at one q-point with its ground state (2 atoms, 2×2×2 k-mesh, 505 empty bands, 150 eV screening cutoff): 3 s on 4 vCPUs (Intel Xeon).", "Our DFT code, DD-RSH-CAM single point (2 atoms, 7×7×7 k-mesh): 9 s on 16 vCPUs (Intel Xeon).", "Our DFT code, DD-RSH-CAM's screened stand-in single point with band energies, 2 runs (2 atoms, 7×7×7 k-mesh): 13 s (bands at 1 k-point) and 17 s (bands at 2 k-points) on 16 vCPUs (Intel Xeon).", "Our DFT code, r²SCAN single point, 2 runs (2 atoms): 2 s (6×6×6 k-mesh) and 6 s (9×9×9 k-mesh) on 4 vCPUs (AMD EPYC 9R45).", "Our DFT code, r²SCAN single point with band energies, 4 runs (2 atoms, 7×7×7 k-mesh): from 3 s (bands at 2 k-points) to 5 s (bands at 4 k-points) on 4 vCPUs, summing to 16 s.", "Our DFT code, HSE06 single point with band energies, 2 runs (2 atoms, 7×7×7 k-mesh): 5 s (bands at 1 k-point) and 17 s (bands at 2 k-points) on 16 vCPUs (AMD EPYC).", "Our DFT code, r²SCAN DFPT permittivity and Born charges with their ground state (2 atoms, 5×5×5 k-mesh): 16 s on 4 vCPUs (Intel Xeon Platinum 8488C).", "Our DFT code, r²SCAN DFPT Γ-point phonons with their ground state (2 atoms, 5×5×5 k-mesh): 31 s on 4 vCPUs (Intel Xeon Platinum 8259CL).", "pydefect, finite-size charge corrections, 35 runs: 1 to 4 s each on 4 vCPUs, summing to 86 s.", "Its runs, timed or not, include those on the perfect crystal, and the semilocal search for the defect's structures."]}}